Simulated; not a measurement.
{"formula": "Sr2AgAu4Sb3", "space_group": "P-4m2", "property": "plasma frequency and Fermi velocity", "method": {"name": "r²SCAN+rVV10", "program": "The DFT code and BoltzTraP2 26.3.1", "known_error": "In our tests on 28 metals, its plasma frequencies missed the measured ones by 13% in the median and were mostly too high, most of all in the magnets Fe and FeSn, at 1.7 and 2.6 times the measured."}, "notes": ["BoltzTraP2 interpolated the bands from 92 irreducible k-points. The sums over the Fermi surface are at 300 K, without spin–orbit coupling. The plasma frequency is Drude's, unscreened. All electrons are taken to have one mean free path λ, which isn't calculated. Correlations that make electrons heavier are left out."], "values": {"plasma_frequency_eV": 3.7, "rms_fermi_velocity_1e5_m_per_s": 6.29, "resistivity_times_mean_free_path_1e-16_ohm_m2": 26.3, "lowest_plasma_frequency_eV": 3.1, "highest_plasma_frequency_eV": 3.97, "resistivity_times_mean_free_path_along_best_axis_1e-16_ohm_m2": 23.0, "resistivity_times_mean_free_path_along_worst_axis_1e-16_ohm_m2": 37.0}, "structure": {"cell": {"a": 4.596, "c": 11.529}, "sites": [["Sr", "2g", 0, 0.5, 0.2535], ["Ag", "1a", 0, 0, 0], ["Au", "1c", 0.5, 0.5, 0.5], ["Au", "1d", 0, 0, 0.5], ["Au", "2g", 0, 0.5, 0.8651], ["Sb", "1b", 0.5, 0.5, 0], ["Sb", "2g", 0, 0.5, 0.6361]], "relaxed_in": "r²SCAN+rVV10", "starting_structure": "a calculated one from the Alexandria database"}, "ground_state": {"method": "r²SCAN+rVV10", "program": "dft", "energy_above_hull_meV_per_atom": 74, "magnetic_order": "none"}, "notes_on_the_results": {"notes": ["The plasma frequency is 3.97 eV in the ab plane and 3.10 along c, with a root mean square of 3.70. On their own k-mesh, these sums have 0.32 states per eV and atom at the Fermi level.", "The resistivity times λ is 23.0 × 10⁻¹⁶ Ω m² in the ab plane and 37.0 along c, with a harmonic mean of 26.3."]}, "run_times": {"this_property": ["r²SCAN+rVV10 single point with band energies, 3 runs (10 atoms, 196 k-points): from 8 s (bands at 40 k-points) to 53 s (bands at 320 k-points) on 16 vCPUs (AMD EPYC), summing to 78 s.", "BoltzTraP2, band interpolation and Boltzmann transport, 2 runs (10 atoms): 5 s (4 bands, 40 irreducible k-points) and 6 s (5 bands, 92 irreducible k-points) on 4 vCPUs (AMD EPYC).", "Together these used 22 vCPU-minutes."]}}